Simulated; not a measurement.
{"material": "amorphous Si₆₅Ge₁₅B₁₁La₉ oxide", "nominal_atomic_percent": {"B": 3.79, "Ge": 5.17, "La": 3.1, "O": 65.52, "Si": 22.41}, "how_its_cells_were_made": "The learned potential PET-MAD-S 1.6 cooled 6 melts of about 100 atoms (starting temperature 3700 to 4500 K) at 100 to 120 K/ps, with its pressure corrected to DFT's, to 45% of their starting temperature, and then to 300 K in a few ps. VASP, in r²SCAN+rVV10 without spin, then relaxed each glass's atoms and volume at 0 K. Springs kept the hot anions from pairing. So fast a quench leaves more disorder than a real glass has, and the composition may really crystallise or unmix.", "cell": "Number 2 of 6. One cell's values scatter about the glass's.", "atoms_in_the_cell": {"B": 5, "Ge": 5, "La": 3, "O": 66, "Si": 22}, "structure": {"method": "A learned potential's quench, last relaxed in r²SCAN+rVV10 by our DFT code.", "cubic_cell_side_angstrom": 11.381, "positions_angstrom": {"B": [[2.89, 8.09, 9.53], [5.31, 9.78, 7.27], [0.51, 11.03, 0.35], [3.37, 0.58, 3.08], [2.13, 3.31, 7.01]], "Ge": [[3.7, 9.13, 2.91], [8.67, 9.92, 4.07], [10.76, 4.32, 4.93], [4.63, 0.49, 9.11], [8.8, 6.45, 9.89]], "La": [[8.9, 6.85, 2.55], [9.76, 4.09, 0.62], [0.15, 1.33, 3.03]], "O": [[10.91, 7.93, 2.63], [0.79, 9.06, 6.38], [6.65, 3.24, 11.27], [7.62, 9.83, 8.97], [9.77, 5.04, 3.75], [5.74, 10.26, 6.07], [11.11, 3.05, 1.86], [3.12, 8.74, 10.72], [3.75, 3.9, 4.21], [2.3, 1.33, 3.33], [7.3, 7.25, 9.52], [8.71, 0.68, 9.6], [9.8, 6.72, 8.48], [1.42, 2.34, 9.95], [9.92, 9.42, 5.17], [5.66, 9.09, 10.39], [5.43, 5.03, 9.72], [2.04, 8.62, 8.63], [0.05, 0.18, 5.82], [4.41, 8.1, 4.12], [10.66, 2.52, 5.22], [0.83, 6.59, 7.51], [6.49, 2.75, 2.54], [7.99, 11.2, 5.02], [4.46, 10.49, 8.08], [10.46, 4.95, 6.54], [5.67, 3.46, 6.17], [6.84, 3.15, 8.56], [6.13, 0.45, 10.02], [4.42, 1.04, 2.3], [10.98, 11.26, 10.72], [4.84, 6.9, 0.13], [6.76, 1.17, 6.89], [3.32, 0.51, 10.22], [0.65, 10.06, 3.83], [1.38, 3.78, 8.0], [7.79, 8.61, 3.46], [2.33, 4.57, 2.1], [8.18, 4.79, 9.93], [6.96, 0.29, 2.19], [7.96, 10.47, 0.15], [5.78, 1.04, 4.46], [9.2, 1.24, 0.76], [1.48, 0.58, 0.61], [3.15, 2.59, 0.51], [0.32, 10.03, 1.23], [3.55, 6.9, 9.24], [9.34, 10.82, 2.63], [1.73, 2.17, 6.31], [2.17, 8.49, 2.36], [4.77, 5.88, 5.58], [2.57, 6.25, 4.18], [10.41, 2.53, 10.25], [3.49, 10.68, 3.63], [2.98, 7.7, 6.33], [3.24, 4.05, 6.73], [1.06, 4.19, 4.41], [10.99, 1.96, 7.88], [7.58, 4.94, 1.63], [4.71, 9.2, 1.49], [4.87, 4.42, 1.42], [9.5, 6.56, 0.09], [5.76, 8.55, 7.73], [3.08, 5.01, 11.0], [4.58, 1.93, 8.12], [10.96, 4.6, 9.19]], "Si": [[4.57, 8.5, 0.05], [2.34, 1.56, 10.97], [8.34, 11.37, 1.45], [3.35, 4.12, 0.94], [9.89, 1.06, 10.61], [6.73, 4.07, 9.87], [2.41, 4.7, 3.71], [7.54, 11.04, 10.03], [6.57, 8.6, 9.13], [0.03, 10.0, 5.35], [0.24, 3.04, 9.01], [5.89, 1.3, 2.87], [6.4, 3.9, 1.4], [0.16, 1.71, 6.38], [1.64, 7.95, 7.2], [5.95, 2.46, 7.41], [4.39, 4.3, 5.66], [6.55, 0.2, 5.6], [4.24, 5.93, 10.35], [10.94, 5.68, 7.92], [0.64, 9.04, 2.51], [3.7, 7.0, 5.07]]}}, "density": {"method": "The volume that VASP's r²SCAN+rVV10 gave after the learned potential's quench.", "known_error": "It was 4% from the measured density (root mean square) in 45 oxide glasses and dense films.", "g_per_cm3": 2.82}, "thermal_conductivity": {"method": "Calculated by the harmonic theory of Allen and Feldman, in r²SCAN+rVV10 without spin, by our plane-wave PAW DFT code. That relaxed the cell's atoms again at its volume, to 0.003 eV/Å, and found its force constants by perturbation theory, at 500 eV and Γ. They were interpolated to 4×4×4 wavevectors, with the long-ranged forces of the Born charges. A mode's diffusivity sums its couplings to the others by the heat flux, and we gave that sum's delta function a Gaussian's standard deviation of 1.4 meV, which is four spacings of the lower half of the modes. The modes have Bose–Einstein statistics, and the structure is frozen at every temperature. Anharmonicity, the long free paths of sound waves, any electrons' heat and a film's interfaces are left out.", "known_error": "It usually reads low, and it failed its check on films. For about 55 bulk oxide glasses at room temperature, it gave a median 0.8 of the measured value, and 0.65 to 1.1 for eight in ten. About a quarter of those were measured as diffusivities, which we multiplied by our own heat capacities. For 19 oxide and nitride films the median was 0.8 too, but that range was 0.5 to 1.6, and it predicted the changes between one laboratory's films no better than assuming none. In–Zn and In–Ga–Zn oxides read 0.45 to 0.75, and no oxide of Hf or Zr could be checked. Other temperatures are nearly unchecked, and the cold values can be much lower still, as Si₃N₄'s was at 100 K.", "cautions": ["Some of these results are doubtful; see the notes after them."], "at_300_k_w_per_m_k": 0.691, "along_x_y_and_z_at_300_k_w_per_m_k": [0.552, 0.695, 0.826], "by_temperature_w_per_m_k": {"100 K": 0.387, "150 K": 0.507, "200 K": 0.588, "250 K": 0.646, "300 K": 0.691, "400 K": 0.753, "500 K": 0.794, "600 K": 0.821}, "notes_on_the_results": {"cautions": ["In this cell, some interpolated modes away from Γ are imaginary, and are left out."]}}, "dielectric_response": {"method": "Perturbation theory in r²SCAN+rVV10 by our DFT code, on a shifted 2×2×2 mesh, with the ions' part from the harmonic modes at Γ. One soft mode can dominate that part in a cell.", "known_error": "These weren't themselves checked against measurements. In 356 oxide cells both constants were a median 2% above those of a method in VASP, whose static constant erred by about 25% against measured oxides. That one was 1.6 to 1.8 times too high for five of nine films with much La or Zr, and only 0.4 to 0.6 of the four highest measured constants, those of Nb₂O₅, SrTa₂O₆, LaLuO₃ and a bismuth borate.", "electronic_dielectric_constant": 2.39, "static_dielectric_constant": 5.88, "mean_born_charges_e": {"B": 2.21, "Ge": 3.23, "La": 3.79, "O": -1.67, "Si": 3.27}}, "run_times": ["r²SCAN+rVV10 relaxation, perturbation theory with a field and Allen–Feldman sums in our DFT code (101 atoms): 493 s on 16 vCPUs (AMD EPYC)."]}